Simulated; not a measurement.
{"formula": "YScN2", "space_group": "R-3m", "property": "band gap under pressure", "method": {"name": "r²SCAN, from cells of slightly less and more volume with the shape and atoms relaxed, at 0 K", "program": "dft", "known_error": "In our tests of r²SCAN on nine mostly stiff crystals without moments, the gap's dE/d ln V was on average 1.0 eV from the measured one and its dE/dP 7 meV per GPa, though a soft crystal's error per GPa can be many times that."}, "caution": "The crystal's structure or ground state is in some doubt; see the notes after the results.", "structure": {"cell": {"a": 3.326, "c": 16.288}, "sites": [["Y", "3a", 0, 0, 0], ["Sc", "3b", 0, 0, 0.5], ["N", "6c", 0, 0, 0.2452]], "relaxed_in": "r²SCAN", "starting_structure": "a calculated one from the Materials Project"}, "values": {"gap_slope_with_pressure_meV_per_GPa": -10.0, "gap_slope_with_log_volume_eV": 1.86, "least_direct_gap_slope_with_log_volume_eV": 2.26, "hydrostatic_bulk_modulus_GPa": 187}, "ground_state": {"method": "r²SCAN", "program": "dft", "energy_above_hull_meV_per_atom": 59, "band_gap_eV": 0.41, "magnetic_order": "none"}, "notes_on_the_results": {"notes": ["With 2% less and more volume (steps of 0.02 in ln V), and the shape and atoms relaxed, the pressure changes by +3.90 and −3.59 GPa, which is a bulk modulus of 187 GPa. Each 1% of volume changes a by 0.34% and c by 0.32%.", "The r²SCAN gap changes by −38 meV when squeezed and by +36 meV when stretched, so dE/d ln V is 1.86 eV and dE/dP is −10.0 meV per GPa.", "The least direct gap changes by −47 meV when squeezed and by +43 meV when stretched, so its dE/d ln V is 2.26 eV and its dE/dP is −12.1 meV per GPa.", "The remaining notes are on the crystal's structure and ground state.", "In r²SCAN, a gap as narrow as this crystal's is often half the real one, or less."]}, "run_times": {"this_property": ["r²SCAN relaxation in a fixed cell, 5 runs (4 atoms, 864 k-points): from 6 s (1 step) to 11 s (3 steps) on 4 vCPUs (AMD EPYC), summing to 42 s.", "r²SCAN single point with band energies, 3 runs (4 atoms, 500 k-points, bands at 65 k-points): 6 to 7 s each on 4 vCPUs (AMD EPYC), summing to 19 s.", "Together these used 4.1 vCPU-minutes."]}}